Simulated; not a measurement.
{"material": "amorphous Ta₅₀Zr₅₀ oxide", "family": "amorphous high-κ oxides", "design": {"base": "Zr", "second": "Ta", "second_percent": 50, "third": null, "third_percent": 0, "fourth": null, "fourth_percent": 0, "nitrogen": 0}, "nominal_atomic_percent": {"O": 69.23, "Ta": 15.38, "Zr": 15.38}, "method": "One cell of this glass, which learned potentials quenched from the melt and DFT then relaxed. One cell's values scatter about the glass's. Springs kept the hot anions from pairing. So fast a quench leaves more disorder than a real glass has, and the composition may really crystallise or unmix. VASP then calculated the cells in r²SCAN+rVV10 at one k-point, without spin. A cell counts as relaxed if no force is over 0.15 eV/Å. A learned potential proposes how the ions follow a strain or a field, and directions in which it slides are pinned. That can leave one cell's modulus a fifth too high. The moduli are Voigt's averages, an upper bound. Neighbours are counted within 1.32 times the cation's usual distance to its three nearest anions, and their means are over the cations. The mean bond length averages each kind of bond's median. The formation energy is from the elements' crystals and molecules, whose runs had their own cutoff and k-meshes, with no correction. The electrons' responses are plain r²SCAN's. The spectrum is of independent electrons on a finer mesh, with the empty bands raised by HSE06's shift. Tauc's line is fitted where α is 30,000 to 200,000 per cm, and no gap is given where it ends well below the cells' lowest transitions. The index is at 633 nm, from ε∞ in a finite field, with that spectrum's dispersion.", "check_against_measurements": {"summary": "Against measurements on dense films and bulk glasses of oxides and oxynitrides, this method's mean error, and its root-mean-square error in a change, were: density 1% low and 5% (45 cases); Young's modulus 18% low and 21% (29 cases); index 1% high and 3% (34 cases); dielectric constant κ 3% low and 37% (76 cases); Tauc gap 13% low and 23% (31 cases, and 1 with no value). Over amorphous materials of all sorts, they were 1% high and 2% for 50 bond lengths, and 1% high and 13% for 53 coordination numbers. No formation energy or thermal conductivity was compared.", "properties": {"density": {"bar": "met", "least_change_taken_as_resolved": "12%"}, "Young's modulus": {"bar": "missed, with an error in a change of 21% (23% among films), against a bar of 11% and 64% for predicting no change", "least_change_taken_as_resolved": "26%"}, "refractive index": {"bar": "missed, with an error in a change of 4.1% among films, against a bar of 3.5% and 19% for predicting no change", "least_change_taken_as_resolved": "7%"}, "dielectric constant κ": {"bar": "missed, with an error in a change of 37% (45% among films), against a bar of 15% and 90% for predicting no change", "least_change_taken_as_resolved": "57%"}, "Tauc gap": {"bar": "missed, with an error in a change of 23%, against a bar of 9% and 39% for predicting no change", "least_change_taken_as_resolved": "26%"}, "mean bond length": {"bar": "missed, with an error in a change of 2.7% among films, against a bar of 2% and 22% for predicting no change", "least_change_taken_as_resolved": "4%"}, "mean coordination number": {"bar": "missed, with an error in a change of 13% (15% among films), against a bar of 10% and 69% for predicting no change", "least_change_taken_as_resolved": "17%"}}}, "known_limit": "In the comparison with measurements, five of nine films with much La or Zr had a calculated κ of 1.6 to 1.8 times the measured one, though two of LaLuO₃ had a third too little. So a rise in κ that comes from adding either may not be real.", "atoms_in_the_cell": {"O": 72, "Ta": 16, "Zr": 16}, "density_g_per_cm3": 6.734, "youngs_modulus_gpa": 88.826, "mean_coordination": 6.156, "mean_bond_length_angstrom": 2.067, "formation_energy_ev_per_atom": -3.31, "static_dielectric_constant": 22.605, "refractive_index": 2.153, "tauc_gap_ev": 4.785, "bulk_modulus_gpa": 86.308, "shear_modulus_gpa": 33.431, "electronic_dielectric_constant": 4.46, "hse06_gap_between_levels_at_gamma_ev": 4.777, "failures": [], "structure_from_the_learned_potential": {"cubic_cell_side_angstrom": 11.115, "positions_angstrom": {"O": [[5.894, 5.215, 5.795], [1.31, 11.084, 3.395], [8.491, 7.3, 3.124], [6.489, 5.543, 3.151], [4.2, 10.955, 0.75], [4.523, 1.289, 4.925], [3.239, 1.836, 10.381], [7.556, 3.484, 6.328], [4.953, 3.074, 7.127], [6.713, 9.118, 4.611], [2.876, 1.78, 1.932], [8.683, 6.783, 0.439], [10.16, 9.442, 3.771], [9.541, 7.396, 6.113], [2.034, 3.312, 7.519], [6.829, 2.037, 4.357], [8.068, 11.112, 4.228], [10.4, 4.73, 6.86], [8.053, 0.92, 1.603], [7.534, 4.535, 0.348], [4.884, 6.478, 1.093], [8.581, 1.317, 8.124], [4.478, 7.22, 3.699], [1.288, 3.784, 1.72], [5.519, 3.795, 9.714], [1.155, 6.696, 1.446], [0.306, 6.844, 4.131], [10.584, 2.868, 8.639], [5.041, 5.8, 8.271], [0.326, 0.321, 0.37], [9.093, 7.614, 9.144], [5.563, 0.031, 3.007], [10.927, 0.184, 8.952], [5.816, 2.025, 1.18], [2.627, 4.683, 10.169], [1.458, 6.043, 7.814], [3.498, 0.659, 7.828], [6.93, 8.953, 8.824], [2.11, 8.958, 5.225], [7.758, 5.933, 7.793], [2.292, 10.205, 10.423], [2.032, 9.11, 2.003], [6.349, 7.766, 6.863], [3.731, 7.261, 9.768], [4.989, 3.783, 3.672], [3.703, 7.762, 7.096], [1.449, 9.155, 8.053], [10.333, 8.682, 0.31], [1.711, 0.503, 6.024], [4.079, 4.155, 1.141], [10.406, 1.665, 3.174], [0.859, 2.9, 10.532], [8.123, 3.503, 2.904], [2.124, 2.62, 4.651], [10.453, 5.432, 10.045], [4.373, 9.525, 8.596], [4.565, 9.954, 5.56], [7.776, 3.738, 8.867], [8.592, 10.387, 10.071], [8.684, 9.737, 7.267], [10.376, 1.826, 5.729], [6.498, 0.162, 6.83], [2.754, 5.389, 3.32], [6.042, 9.307, 0.001], [0.974, 7.575, 10.018], [8.973, 2.167, 10.752], [7.821, 9.498, 1.735], [0.003, 4.369, 4.227], [6.466, 6.825, 10.023], [8.56, 5.191, 4.622], [10.261, 5.442, 1.802], [6.226, 0.697, 9.864]], "Ta": [[0.76, 1.403, 4.546], [8.353, 9.085, 3.475], [8.306, 7.859, 7.436], [6.179, 4.344, 7.666], [7.668, 10.904, 8.443], [2.237, 7.489, 8.554], [8.555, 1.613, 3.183], [10.793, 6.818, 0.293], [4.565, 5.607, 2.691], [0.95, 5.245, 2.817], [6.12, 0.08, 5.004], [6.806, 4.082, 4.577], [10.201, 5.724, 5.277], [5.341, 7.822, 8.618], [2.58, 3.157, 0.408], [10.62, 1.582, 10.185]], "Zr": [[8.349, 5.575, 9.738], [4.594, 5.437, 10.483], [7.877, 8.619, 10.801], [4.633, 1.949, 2.886], [2.842, 10.057, 6.767], [3.23, 2.156, 6.47], [0.991, 8.866, 3.665], [0.956, 4.268, 8.78], [2.205, 10.919, 1.346], [4.122, 0.082, 9.788], [4.997, 8.022, 5.365], [8.275, 5.476, 2.098], [6.263, 10.942, 1.099], [9.37, 2.839, 7.049], [6.981, 2.693, 10.707], [0.411, 9.745, 10.026]]}}, "structure_relaxed_by_dft": {"cubic_cell_side_angstrom": 11.073, "positions_angstrom": {"O": [[5.874, 5.273, 5.766], [1.289, 11.013, 3.312], [8.509, 7.227, 3.109], [6.456, 5.504, 3.122], [4.186, 10.942, 0.691], [4.472, 1.223, 4.919], [3.294, 1.902, 10.279], [7.476, 3.456, 6.326], [4.88, 3.126, 7.054], [6.7, 9.025, 4.633], [2.842, 1.798, 1.875], [8.702, 6.743, 0.449], [10.177, 9.366, 3.686], [9.433, 7.403, 6.016], [1.978, 3.311, 7.451], [6.769, 1.994, 4.346], [8.028, 11.023, 4.213], [10.305, 4.727, 6.893], [7.986, 0.885, 1.604], [7.462, 4.539, 0.345], [4.846, 6.519, 1.096], [8.634, 1.323, 8.194], [4.44, 7.197, 3.7], [1.296, 3.859, 1.664], [5.492, 3.783, 9.643], [1.014, 6.9, 1.737], [0.331, 6.773, 4.234], [10.535, 2.885, 8.596], [5.034, 5.833, 8.278], [0.26, 0.27, 0.306], [9.14, 7.592, 9.114], [5.498, 11.06, 3.012], [10.957, 0.196, 8.823], [5.776, 2.009, 1.208], [2.612, 4.716, 10.124], [1.405, 6.047, 7.785], [3.447, 0.648, 7.725], [7.003, 8.937, 8.838], [2.109, 8.908, 5.113], [7.743, 5.914, 7.781], [2.273, 10.222, 10.298], [2.201, 9.111, 1.938], [6.341, 7.781, 6.924], [3.743, 7.28, 9.785], [4.94, 3.758, 3.692], [3.674, 7.72, 7.105], [1.433, 9.085, 8.014], [10.274, 8.665, 0.346], [1.611, 0.475, 5.96], [4.087, 4.165, 1.129], [10.373, 1.644, 3.056], [0.862, 2.806, 10.479], [8.061, 3.457, 2.908], [2.105, 2.571, 4.549], [10.448, 5.404, 10.053], [4.42, 9.522, 8.557], [4.57, 9.853, 5.587], [7.746, 3.716, 8.835], [8.694, 10.363, 10.03], [8.699, 9.726, 7.232], [10.218, 1.818, 5.61], [6.532, 0.185, 6.813], [2.739, 5.35, 3.318], [6.051, 9.247, 11.052], [1.009, 7.545, 10.07], [8.926, 2.217, 10.759], [7.789, 9.429, 1.757], [11.048, 4.304, 4.266], [6.499, 6.811, 10.028], [8.501, 5.14, 4.609], [10.243, 5.355, 1.789], [6.242, 0.688, 9.813]], "Ta": [[0.716, 1.36, 4.464], [8.354, 9.014, 3.491], [8.287, 7.851, 7.429], [6.139, 4.352, 7.664], [7.663, 10.87, 8.418], [2.248, 7.449, 8.546], [8.52, 1.578, 3.179], [10.775, 6.823, 0.353], [4.542, 5.603, 2.673], [0.912, 5.215, 2.885], [6.078, 0.014, 4.99], [6.749, 4.047, 4.569], [10.129, 5.704, 5.301], [5.357, 7.852, 8.678], [2.57, 3.178, 0.38], [10.521, 1.558, 10.083]], "Zr": [[8.369, 5.538, 9.706], [4.615, 5.448, 10.462], [7.939, 8.601, 10.798], [4.582, 1.923, 2.904], [2.763, 10.002, 6.667], [3.187, 2.168, 6.403], [1.038, 8.727, 3.508], [0.94, 4.27, 8.755], [2.184, 10.902, 1.276], [4.082, 0.136, 9.693], [5.002, 7.897, 5.396], [8.257, 5.413, 2.099], [6.204, 10.864, 1.108], [9.303, 2.825, 7.017], [6.937, 2.67, 10.689], [0.365, 9.722, 9.939]]}}, "run_times": ["melt and quench on the learned potential PET-MAD-S 1.6 (with VASP's single points, to correct its pressure), 6 runs (104 atoms): 6,537 to 24,357 s each on 4 vCPUs (AMD EPYC).", "r²SCAN+rVV10 relaxation in VASP, 6 runs (104 atoms): 391 to 709 s each on 16 vCPUs (AMD EPYC, Intel Xeon).", "r²SCAN response to a field in VASP, 4 runs (104 atoms): 1,030 to 4,648 s each on 16 vCPUs (AMD EPYC, Intel Xeon).", "r²SCAN+rVV10 force constants in VASP, 4 runs (104 atoms): 431 to 906 s each on 16 vCPUs (AMD EPYC, Intel Xeon).", "r²SCAN+rVV10 elastic constants in VASP, 6 runs (104 atoms): 787 to 1,192 s each on 16 vCPUs (AMD EPYC, Intel Xeon).", "HSE06 levels in VASP, 4 runs (104 atoms): 177 to 337 s each on 16 vCPUs (AMD EPYC, Intel Xeon).", "r²SCAN optical spectrum in VASP, 4 runs (104 atoms): 842 to 1,253 s each on 16 vCPUs (AMD EPYC)."]}